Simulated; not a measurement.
{"formula": "Sr2InF7", "space_group": "P2_1/c", "property": "Bader charges", "method": {"name": "r²SCAN, with Bader's analysis of the density", "program": "our DFT code", "known_error": "In our tests on over 100 crystals, our DFT code's and VASP's mean charges of an element differed by 0.01 e in the median, and by about 0.3 e at most, in perchlorates, where our DFT code's match a calculation with all the electrons."}, "notes": ["A Bader charge is not an oxidation state: in a salt it's usually smaller, and in an alloy it also counts how the atoms share the space.", "Our own script averages the atoms' charges, and gives any maximum of the density on a bond between two like atoms of a non-metal or metalloid to those atoms.", "The remaining notes are on the crystal's structure and ground state.", "The gap of a halide in r²SCAN is typically 25 to 35% too narrow, by our tests."], "values": {"mean_charges_e": {"Sr": 1.74, "In": 2.19, "F": -0.81}, "mean_basin_volumes_Å3": {"Sr": 15.9, "In": 10.9, "F": 13.8}}, "structure": {"cell": {"a": 5.46, "b": 12.288, "c": 8.302, "beta": 90.65}, "sites": [["Sr", "4e", 0.2366, 0.0622, 0.3244], ["Sr", "4e", 0.2359, 0.7211, 0.4457], ["In", "4e", 0.2795, 0.1251, 0.7874], ["F", "4e", 0.0126, 0.2448, 0.3065], ["F", "4e", 0.0139, 0.1043, 0.5899], ["F", "4e", 0.2003, 0.5419, 0.2879], ["F", "4e", 0.2079, 0.1414, 0.0348], ["F", "4e", 0.368, 0.5729, 0.6256], ["F", "4e", 0.4941, 0.1042, 0.5745], ["F", "4e", 0.4947, 0.229, 0.2981]], "relaxed_in": "r²SCAN", "starting_structure": "a measured one from the Crystallography Open Database"}, "ground_state": {"method": "r²SCAN", "program": "our DFT code", "energy_above_hull_meV_per_atom": 0, "magnetic_order": "none"}, "run_times": {"this_property": ["Our DFT code, r²SCAN single point with Bader charges (40 atoms, 84 k-points): 25 s on 16 vCPUs (AMD EPYC)."]}}